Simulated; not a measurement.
{"formula": "Hf4Ti2Al3N3", "space_group": "C2/c", "property": "orbital make-up of the electronic states", "method": {"name": "r²SCAN, with Löwdin's projections of the states", "program": "our DFT code", "known_error": "In our tests on 61 crystals, our DFT code and VASP agreed within 0.05 eV on a centre and 1 point on a share nine times in ten, but another choice of orbitals often changes a share by 10 to 60% of itself, and typically moves a centre by 0.1 eV, or by 0.3 for an early metal's d and 0.7 for a metal's p."}, "notes": ["Our DFT code projects the states on free atoms' orbitals, made orthogonal by Löwdin's method, and our own script averages over energy, so counts and shares are approximate.", "A shell's centre is the mean energy of the middle 80% of its filled states, over all its element's atoms, and its marks are the means around their 10% and 90% points. Its count includes its share of the bonds, so a formally empty shell has one too.", "What a shell has below the lowest energy that is counted, as in the 2s bands of N, O and F, is left out, so its count can be short.", "Energies are from the Fermi level, and states are counted down to −12 eV. A shell may have gaps between its marks, so its centre is a mean and needn't be a level. Weight in a distant band can pull a mark far out, and the centre too.", "Densities of states are of both spins, and are converged to about 5%, except beside narrow peaks and in dips. Those at the Fermi level are averaged over about 0.1 eV, so beside a steep edge they take in its tail.", "The rest of the states lies in shells that aren't named, such as most elements' outer s, or in no orbital, as between the atoms. Most metals' empty p shells aren't projected on, so their neighbours' counts and shares take in part of that weight.", "These states are calculated without spin–orbit coupling, which would split Hf 5d."], "structure": {"cell": {"a": 9.362, "b": 5.406, "c": 14.34, "beta": 102.56}, "sites": [["Hf", "8f", 0.114, 0.0832, 0.0918], ["Hf", "8f", 0.2193, 0.0833, 0.4081], ["Ti", "8f", 0.0559, 0.4168, 0.9177], ["Al", "4e", 0, 0.8884, 0.25], ["Al", "8f", 0.1526, 0.4306, 0.2498], ["N", "4c", 0.25, 0.25, 0], ["N", "8f", 0.0825, 0.2524, 0.5]], "relaxed_in": "r²SCAN", "starting_structure": "a calculated one from the Open Quantum Materials Database"}, "values": {"filled_shells": {"Hf 5d": {"electrons_per_atom": 2.8, "centre_eV": -3.01, "lower_mark_eV": -6.5, "upper_mark_eV": -0.6}, "Ti 3d": {"electrons_per_atom": 2.7, "centre_eV": -2.33, "lower_mark_eV": -6.0, "upper_mark_eV": -0.4}, "Al 3p": {"electrons_per_atom": 2.3, "centre_eV": -2.89, "lower_mark_eV": -6.6, "upper_mark_eV": -1.1}, "N 2p": {"electrons_per_atom": 4.0, "centre_eV": -5.66, "lower_mark_eV": -7.0, "upper_mark_eV": -4.4}}, "states_at_the_fermi_level_per_eV_per_atom": 0.37, "mean_states_per_eV_per_atom_in_ranges_from_the_fermi_level": {"−1.5 to 0 eV": 0.43, "−0.3 to 0 eV": 0.34, "0 to 0.3 eV": 0.36, "0 to 1.5 eV": 0.45}, "shares_at_the_fermi_level_percent": {"Hf 5d": 43, "Ti 3d": 37, "Al 3p": 11, "N 2p": 3, "the rest": 6}, "states_at_the_fermi_level_per_eV_per_atom_of_its_element": {"Hf 5d": 0.47, "Ti 3d": 0.81, "Al 3p": 0.16, "N 2p": 0.051}}, "ground_state": {"method": "r²SCAN", "program": "our DFT code", "energy_above_hull_meV_per_atom": 34, "magnetic_order": "none"}, "notes_on_the_results": {"notes": ["Within 1.5 eV of the Fermi level the density of states, per eV and atom and averaged over about 0.1 eV, is highest (0.85) at the lower end of that range. Within 1.5 eV of the Fermi level it is lowest (0.33) at −0.20 eV."]}, "run_times": {"this_property": ["Our DFT code, r²SCAN single point with density of states (24 atoms, 192 k-points, 980-point k-mesh for the density of states): 92 s on 16 vCPUs (AMD EPYC)."]}}